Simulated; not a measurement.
{"formula": "Pd2OF2", "space_group": "I4_1/amd", "property": "effective masses", "method": {"name": "r²SCAN without spin–orbit coupling or phonons, as the bare bands' conductivity masses, averaged over each edge's carriers at 300 K", "program": "The DFT code and BoltzTraP2 26.3.1"}, "notes": ["A carrier's mass is the harmonic mean over directions.", "The distance to the next band is the least at one k-point, among the states within 0.1 eV of the edge.", "Coordinates of k are in the reciprocal axes of the conventional cell.", "The remaining notes are on the crystal's structure and ground state.", "In our tests on compounds of Rh, Ir, Pd, Pt or Au with oxygen or a halogen, the gap in r²SCAN was typically 30 to 50% narrower than HSE06's, which may itself be too wide."], "caution": "Some of these results are doubtful; see the notes after them.", "values": {"electron_mass_mₑ": 3.0, "electron_masses_by_direction_mₑ": {"in the ab plane": 6.3, "along c": 1.4}, "electron_density_of_states_mass_mₑ": 7.6, "effective_density_of_conduction_states_at_300_K_per_cm3": 5.3e+20, "conduction_bottom_at": "near k = (0.22, 0, 0)", "distance_to_the_next_conduction_band_eV": 0.81, "hole_mass_mₑ": 6.0, "hole_masses_by_direction_mₑ": {"in the ab plane": 6.3, "along c": 5.4}, "hole_density_of_states_mass_mₑ": 13, "effective_density_of_valence_states_at_300_K_per_cm3": 1.1e+21, "valence_top_at": "Γ", "distance_to_the_next_valence_band_eV": 0.0}, "structure": {"origin_choice": 2, "cell": {"a": 6.006, "c": 10.414}, "sites": [["Pd", "8c", 0, 0, 0], ["O", "4a", 0, 0.75, 0.125], ["F", "8e", 0, 0.25, 0.1309]], "relaxed_in": "r²SCAN", "starting_structure": "a calculated one from the Open Quantum Materials Database"}, "ground_state": {"method": "r²SCAN", "program": "dft", "energy_above_hull_meV_per_atom": 109, "magnetic_order": "none"}, "notes_on_the_results": {"notes": ["The conduction band comes within 0.02 eV of its bottom at a point near k = (0.11, 0.11, 0) too.", "The valence band comes within 0.02 eV of its top at a point near k = (0.11, 0.11, 0) too.", "Two bands meet at the valence top, to within 5 meV.", "The gap of these bands, 1.21 eV, is well under HSE06's with spin–orbit coupling, 2.90, so their edges may be other states than the real ones, or have other shapes."], "on_the_method": {"known_error": "We have no test on bands as narrow as its holes', whose masses depend strongly on the functional, and whose real carriers often hop as small polarons."}}, "run_times": {"this_property": ["r²SCAN single point with band energies, 2 runs (10 atoms, 75 k-points): 10 s (bands at 1 k-point) and 18 s (bands at 38 k-points) on 4 vCPUs (Intel Xeon).", "r²SCAN single point with band energies, 4 runs (10 atoms, 75 k-points): from 6 s (bands at 184 k-points) to 18 s (bands at 320 k-points) on 16 vCPUs (AMD EPYC), summing to 45 s.", "BoltzTraP2, band interpolation and Boltzmann transport (10 atoms, 8 bands, 394 irreducible k-points): 6 s on 4 vCPUs (AMD EPYC).", "Together these used 14 vCPU-minutes."]}}